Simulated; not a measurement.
{"formula": "HfNbMoAl", "space_group": "F-43m", "property": "orbital make-up of the electronic states", "method": {"name": "r²SCAN, with Löwdin's projections of the states", "program": "our DFT code", "known_error": "In our tests on 61 crystals, our DFT code and VASP agreed within 0.05 eV on a centre and 1 point on a share nine times in ten, but another choice of orbitals often changes a share by 10 to 60% of itself, and typically moves a centre by 0.1 eV, or by 0.3 for an early metal's d and 0.7 for a metal's p."}, "notes": ["Our DFT code projects the states on free atoms' orbitals, made orthogonal by Löwdin's method, and our own script averages over energy, so counts and shares are approximate.", "A shell's centre is the mean energy of the middle 80% of its filled states, over all its element's atoms, and its marks are the means around their 10% and 90% points. Its count includes its share of the bonds, so a formally empty shell has one too.", "Energies are from the Fermi level, and states are counted down to −17 eV. A shell may have gaps between its marks, so its centre is a mean and needn't be a level. Weight in a distant band can pull a mark far out, and the centre too.", "Densities of states are of both spins, and are converged to about 5%, except beside narrow peaks and in dips. Those at the Fermi level are averaged over about 0.1 eV, so beside a steep edge they take in its tail.", "The rest of the states lies in shells that aren't named, such as most elements' outer s, or in no orbital, as between the atoms. Most metals' empty p shells aren't projected on, so their neighbours' counts and shares take in part of that weight.", "These states are calculated without spin–orbit coupling, which would split Hf 5d."], "values": {"filled_shells": {"Hf 5d": {"electrons_per_atom": 3.0, "centre_eV": -2.26, "lower_mark_eV": -4.7, "upper_mark_eV": -0.6}, "Nb 4d": {"electrons_per_atom": 4.3, "centre_eV": -2.0, "lower_mark_eV": -4.3, "upper_mark_eV": -0.4}, "Mo 4d": {"electrons_per_atom": 5.3, "centre_eV": -1.96, "lower_mark_eV": -3.8, "upper_mark_eV": -0.9}, "Al 3p": {"electrons_per_atom": 2.3, "centre_eV": -2.73, "lower_mark_eV": -4.7, "upper_mark_eV": -0.8}}, "states_at_the_fermi_level_per_eV_per_atom": 0.1, "mean_states_per_eV_per_atom_in_ranges_from_the_fermi_level": {"−1.5 to 0 eV": 0.84, "−0.3 to 0 eV": null, "0 to 0.3 eV": null, "0 to 1.5 eV": 0.66}, "shares_at_the_fermi_level_percent": {"Nb 4d": 59, "Mo 4d": 14, "Hf 5d": 13, "Al 3p": 5, "the rest": 9}, "states_at_the_fermi_level_per_eV_per_atom_of_its_element": {"Hf 5d": 0.052, "Nb 4d": 0.24, "Mo 4d": 0.056, "Al 3p": 0.021}}, "structure": {"cell": {"a": 6.554}, "sites": [["Hf", "4a", 0, 0, 0], ["Nb", "4b", 0.5, 0.5, 0.5], ["Mo", "4c", 0.25, 0.25, 0.25], ["Al", "4d", 0.75, 0.75, 0.75]], "relaxed_in": "r²SCAN", "starting_structure": "a calculated one from the Alexandria database"}, "ground_state": {"method": "r²SCAN", "program": "our DFT code", "energy_above_hull_meV_per_atom": 100, "magnetic_order": "none"}, "notes_on_the_results": {"notes": ["No value is given for the mean density of states from −0.3 to 0 eV or from 0 to 0.3 eV, since the k-mesh may be too coarse for them.", "Within 1.5 eV of the Fermi level the density of states, per eV and atom and averaged over about 0.1 eV, is highest (1.21) at +0.65 eV. It stays above half of that from +0.38 to +1.18 eV."]}, "run_times": {"this_property": ["Our DFT code, r²SCAN single point with density of states (4 atoms, 9×9×9 k-mesh, 17×17×17 k-mesh for the density of states): 19 s on 4 vCPUs (AMD EPYC)."]}}